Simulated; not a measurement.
{"step": "Rh(MeCp)(chd)* + O* → Rh(MeCp)* + cyclo[CH(O)CH2CH2CHCHCH]*", "abbreviations": {"MeCp": "methylcyclopentadienyl, C6H7", "chd": "1,3-cyclohexadiene, C6H8"}, "face": "Rh(111)", "about": "Part of a network of reactions for the thermal atomic layer deposition of Rh on itself. The slab was cut from the crystal at rev-vdW-DF2's lattice (a = 3.811 Å), and is 6.6 Å thick, with its lowest 50% of atoms held. In rev-vdW-DF2's tests of this slab with Cl, CO and an adatom, a finer k-mesh than the energies' moved an energy of adsorption by up to 0.01 eV (0.6%), a wider cell (where the site was the same) by 0.04 eV (2.1%), and more held layers by 0.06 eV (3.0%), where the percentages are of those energies' mean size. The clean slab has no moment in rev-vdW-DF2, but r²SCAN+rVV10 has a magnetic state that is 3 meV an atom lower, which isn't used.", "method": "Plane-wave PAW DFT in our DFT code. rev-vdW-DF2 made the structures and vibrations, from starts that learned potentials proposed, and r²SCAN+rVV10, optB88-vdW and RPBE are single points on those structures. optB88-vdW is close kin to rev-vdW-DF2, so their agreement shows little, and RPBE has no dispersion, so it binds large fragments too weakly. A star marks what is adsorbed. Each fragment is alone in its cell on a clean face, where a film that grows is crowded and rough. Energies are electronic, with no zero-point energy unless they say so. The slab is Rh100, with its lowest 50 atoms held, in a cell of 1.57 nm² by 27.5 Å, with a dipole correction. Its k-mesh is 2×2 shifted for structures and 3×3 for energies, which are extrapolated from a Gaussian smearing of 0.2 eV. Each energy had a search for lower electronic states. rev-vdW-DF2's also tested for a magnet, and the other methods have spin only where it found one. Wavenumbers are with the slab held still, so by the reduced mass the stretch of a bond to one of its atoms is too low, by up to about half where that atom is much the lighter. Reactants and products are each at their lowest found, and apart, from runs that aren't among those timed here. For a metal complex that any cycle doses, a whole silane, H2, O2, O3 and N2O, that is only among the forms in which it lands from the gas. Atoms count as bonded within 1.22 times the sum of their covalent radii plus 0.1 Å, and hollows of different stacking aren't told apart.", "search": "The learned potential PET-MAD began 64 scans, and refined the lowest. Another learned potential climbed from 32 copies of the lowest tops. DFT tried 2 of the lowest paths, and a lower one may exist. Moves between sites and conformers are taken to be faster than the step. One calculator jumped between all these structures, which is the likely cause of any warning on its trajectory's energy.", "known_errors": ["Against 15 barriers of small molecules on Ru, Rh, Ir and NiAl, derived from measurements (three are those of functionals that match molecular beams, one of them RPBE), the mean absolute error was 0.41 eV (46% of the mean size) in rev-vdW-DF2, 0.50 (55%) in r²SCAN+rVV10, 0.35 (39%) in optB88-vdW and 0.16 (18%) in RPBE. On average rev-vdW-DF2 put the 7 from the gas 0.56 eV (77%) too low, the 5 splittings on the surface 0.29 eV (31%) too low and the 3 recombinations 0.28 eV (22%) too high. In rev-vdW-DF2, 29 differences between them of over 0.2 eV (0.87 on average) were 58% off, and 86% had the right sign. So rev-vdW-DF2 missed our pass mark (0.2 eV and 25%, with differences under 50% off and 85% right in sign). RPBE met it. Trends between faces are barely tested. No measured case had a halogen, a precursor or a large ligand, or was on Mo or a silicide.", "In all 26 whole reactions that were checked against tabulated enthalpies (of metal halides, carbonyls and RuO₄), all four methods put the way from the gaseous precursor to the film too far uphill, by a mean 1.6 to 1.9 eV a molecule (47% to 57% of the mean size). Their spread doesn't show this error, and how it's shared among the steps is unknown.", "A random 162 steps were searched again on PET-MAD alone, about three times as hard and from another seed. In rev-vdW-DF2 its top was over 0.1 eV lower (about 14% of a typical barrier) in 24, and that much higher in 11. Only 10 of the lower ones were converged saddles that lead to the products, and those were at most 0.5 eV lower.", "As a test of the program alone, VASP made r²SCAN+rVV10 single points on the same structures for 1099 steps of smaller fragments without spin. Its barriers differed from our DFT code's by a mean 0.004 eV (0.6% of their mean size), and by at most 0.03."], "outcome": "On the lowest proposed path DFT couldn't converge this step's saddle, so the barrier is only an estimate, which may be too high or too low. The top is no stationary point: DFT relaxed it with its reacting coordinates held where PET-MAD's path was highest, and with springs on any other bond within the adsorbate that was about to part. Its distances from the slab were held too, as a first relaxation slid away from that point or was otherwise unsound. ", "reaction_energy_eV": {"rev-vdW-DF2": -1.68, "r²SCAN+rVV10": -1.83, "optB88-vdW": -1.72, "RPBE": -1.27, "range": "0.56 eV, 34% of their mean size (0.15 eV without RPBE)", "signs": "agree"}, "in_rev-vdW-DF2": {"apart": {"Rh(MeCp)(chd)*": "C to 1 Rh (×4)", "O*": "O to 3 Rh", "Rh(MeCp)*": "Rh to 3 Rh", "cyclo[CH(O)CH2CH2CHCHCH]*": "O to 2 Rh; C to 1 Rh (×3)"}, "at_the_top": {"bonds_to_the_slab_Å": {"Rh1–Rh(s)": [2.39, 2.46, 2.61, 3.11], "C6–Rh(s)": [2.17], "C7–Rh(s)": [2.14], "C9–Rh(s)": [2.07], "C11–Rh(s)": [2.18], "C13–Rh(s)": [2.21], "O29–Rh(s)": [2.27]}, "own_bonds_Å": {"C2–C6": 1.5, "C6–C7": 1.44, "C7–C9": 1.47, "Rh1–C11": 2.13, "C9–C11": 1.51, "Rh1–H12": 1.96, "C11–H12": 1.15, "C6–C13": 1.48, "C11–C13": 1.47, "C15–C17": 1.39, "C17–C19": 1.42, "C19–C21": 1.44, "C21–H22": 1.24, "C21–C24": 1.53, "C15–C27": 1.51, "C24–C27": 1.52, "Rh1–O29": 2.21, "C27–O29": 1.48}, "bader_charge_e": -0.38, "bader_charges_e": {"Rh1": 0.3, "C2": 0.01, "C6": -0.06, "C7": -0.09, "C9": -0.07, "C11": -0.15, "C13": -0.12, "C15": -0.05, "C17": -0.03, "C19": -0.04, "C21": -0.05, "C24": 0.03, "C27": 0.44, "O29": -0.92}, "work_function_eV": {"clean": 5.42, "with_it": 4.25}, "d_band_centre_of_the_bonded_atoms_when_clean_eV": -1.77, "largest_move_of_a_slab_atom_Å": 0.52}}, "notes": ["Rh(MeCp)(chd)* is taken as it lands from the gas, with no full bond from its Rh to the slab. A form with one may be much lower, and may be the one in which it lands on another face.", "Whatever has over nine atoms other than H is in a wider cell than the rest. Each energy is taken against its own cell's clean slab.", "Past the top further bonds part, to give Rh(cyclo[CH(O)CH2CH2CHCHCH])* + (MeCp)*, so the path doesn't end at the equation's products, and any backward rate follows only from detailed balance."], "run_times": ["a search for a fragment's poses with the learned potential PET-MAD (128 atoms): 1,132 s on 16 vCPUs (AMD EPYC).", "a search for a step's saddles with the learned potential PET-MAD (129 atoms): 10,426 s on 16 vCPUs (Intel Xeon).", "rev-vdW-DF2 search for a saddle and its ends in our DFT code, with the learned potential PET-MAD choosing the steps (129 atoms): 38,485 s on 16 vCPUs (Intel Xeon).", "rev-vdW-DF2 relaxation of a slab in our DFT code (100 atoms): 59 s on 16 vCPUs (AMD EPYC).", "rev-vdW-DF2 single point on a slab in our DFT code, with a search for lower electronic states, 3 runs (100 to 129 atoms): 39 to 1,463 s each on 16 vCPUs (AMD EPYC).", "r²SCAN+rVV10 single point on a slab in our DFT code, with a search for lower electronic states, 2 runs (100 to 129 atoms): 298 to 686 s each on 16 vCPUs (AMD EPYC).", "optB88-vdW single point on a slab in our DFT code, with a search for lower electronic states, 2 runs (100 to 129 atoms): 86 to 424 s each on 16 vCPUs (AMD EPYC, Intel Xeon).", "RPBE single point on a slab in our DFT code, with a search for lower electronic states, 2 runs (100 to 129 atoms): 68 to 234 s each on 16 vCPUs (AMD EPYC, Intel Xeon).", "searches for saddles and their ends with a learned potential, and not DFT (129 atoms): 27 s on one shared H100.", "rev-vdW-DF2 relaxation of a held top in our DFT code, with the learned potential PET-MAD choosing the steps (129 atoms): 237 s on 16 vCPUs (AMD EPYC).", "rev-vdW-DF2 force constants of an adsorbate by finite differences in our DFT code, 5 runs (129 atoms): 1,275 to 5,286 s each on 16 vCPUs (AMD EPYC, Intel Xeon)."]}